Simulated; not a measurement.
{"formula": "AuP3", "space_group": "Pmmn", "property": "optical response and colour of a metal", "method": {"name": "r²SCAN", "program": "dft", "known_error": "In our tests on 21 metals, its reflectance near 633 nm missed the measured one by 4 percentage points in the median, but by 19 to 28 in copper, TiN and AuAl₂, and in an earlier test by 38 in VN."}, "notes": ["The spectrum is that of independent particles, without local fields or spin–orbit coupling. The free electrons' damping isn't calculated, but taken as 0.1 eV. The transitions between bands are smeared by 0.1 eV, and their lifetimes, which would smooth peaks and dips, are left out.", "A reflectance is a flat surface's at normal incidence, and the colour is that of its mirror reflection in daylight. They and ε are means over polarisations. The film is free-standing and has that mean ε, and the sunlight is AM1.5G. The sphere is far smaller than the wavelength, and a value for a range is a mean over photon energy. The dip is the lowest clear local minimum from 390 to 750 nm, and its place is only rough.", "r²SCAN puts the filled d bands of Au too high, so any transitions from them begin too low, in a true metal by some tenths of an eV.", "The lowest plasmon is taken as the first energy at which ε₁ rises through zero with an ε₂ under 2, or under 5 if that zero is sharp. The strongest peak of energy loss can lie far higher. Over 8 eV ε₁ often grazes zero, so the plasmon can be many eV wide, and another zero could have counted. Its energy hasn't been tested against measurement."], "values": {"unscreened_plasma_energy_of_free_electrons_eV": 2.2, "least_unscreened_plasma_energy_over_polarisations_eV": 1.79, "polarisation_of_plasmon_and_onset": "along a", "lowest_plasmon_eV": 18.84, "interband_onset_eV": null, "reflectance_percent": {"450 nm": 45, "550 nm": 41, "633 nm": 39, "650 nm": 38}, "permittivity_at_633_nm": {"ε1": 14, "ε2": 7.7}, "dip_in_reflectance": {"wavelength_nm": 740, "reflectance_percent": 36}, "interband_ε2": {"0.5 eV": 40, "0.75 eV": 22, "1 eV": 15, "1.25 eV": 8.1, "1.5 eV": 6.3, "2 eV": 8.1, "3 eV": 17, "5 eV": 7.2}, "colour_CIELAB": {"L*": 70, "a*": -1, "b*": -4, "C*": 4}, "sunlight_absorbed_by_an_opaque_piece_percent": 57, "daylight_through_a_10_nm_film_percent": 32, "width_of_hyperbolic_range_eV": 0.0, "absorption_of_a_small_sphere_in_water_um2_per_um3": {"400 to 700 nm": 8.4, "700 to 1350 nm": 6.0}, "mean_interband_ε2_from_800_to_2500_nm": 16}, "structure": {"origin_choice": 2, "cell": {"a": 3.764, "b": 7.458, "c": 5.526}, "sites": [["Au", "2a", 0.25, 0.25, 0.102], ["P", "2b", 0.25, 0.75, 0.174], ["P", "4e", 0.25, 0.0016, 0.3773]], "relaxed_in": "r²SCAN", "starting_structure": "a calculated one from the Alexandria database"}, "ground_state": {"method": "r²SCAN", "program": "dft", "energy_above_hull_meV_per_atom": 99, "magnetic_order": "none"}, "notes_on_the_results": {"notes": ["The free electrons' plasma energy is 2.20 eV (2.8 along a, 1.8 along b and 1.8 along c). The plasmon is given for light polarised along a, where the crystal conducts best. That polarisation's ε₁ first rises through zero at 1.61 eV, but with an ε₂ of 7.9 that is too damped to count as a plasmon. The lowest zero that is sharp, or has little loss, is the plasmon at 18.84 eV. By axis, the lowest plasmons are: none under 8 eV (a zero at 1.61 eV is too damped) along a, 5.95 eV (a zero at 0.67 eV is too damped) along b and none under 8 eV (a zero at 0.29 eV is too damped) along c.", "Up to 8 eV, the mean ε₂ of the transitions between bands has local peaks of 20 at 3.7 eV and 7.6 at 6.5 eV. For light polarised along a, the ε₂ of the transitions between bands is already over 1 at 0.3 eV, the lowest energy that is looked at, so no onset is given. A clear window, in which it stays under 1 just above the plasmon, is looked for only where the plasmon lies under 5 eV.", "At 633 nm, depending on the polarisation, it reflects 35% along a, 42% along b and 39% along c, a contrast of 7 points.", "Between 0.5 and 5 eV, a small sphere of it in water absorbs with its most prominent peak at 1.56 eV, where its cross-section for each volume is 8.2 μm² per μm³ and ε is −1.5 + 8.2i for the polarisation that absorbs most. By 5 eV that cross-section has risen further, to 73. The sphere's plasmon needs ε₁ near −3.5 and a small ε₂.", "From 6.39 eV to 7.48 eV, ε₁ is negative for one polarisation and positive for another, and that is the widest of several such stretches. But to count as hyperbolic it has to be larger in size than ε₂ in both, and no such range is 0.05 eV wide. Within that stretch it comes nearest at 7.16 eV, where ε is −0.93 + 5.5i along a, 1.9 + 6.6i along b and −1.7 + 5.3i along c."]}, "run_times": {"this_property": ["r²SCAN single point with independent-particle optics (8 atoms, 360 k-points, 90-point k-mesh for the optics, 82 bands, k·p interpolation between the k-points): 33 s on 4 vCPUs (AMD EPYC)."]}}